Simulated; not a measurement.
{"formula": "ScHf3", "space_group": "Pmmn", "property": "relaxed structure and formation energy", "method": {"name": "r²SCAN", "program": "dft", "known_error": "On alloys and other crystals with few anions or none in our tests, it missed measured formation enthalpies by 0.05 eV per atom and volumes by 1.5% on average. Its competing phases and elements may have used any of our builds. Put on one zero, their energies agreed within 0.13 meV per atom in nine of ten, but about one magnetic run in fifty ended in another state."}, "notes": ["A learned potential took the relaxation's first steps, and DFT finished it. No distortion of lower symmetry was looked for, except any that an order of spins or orbitals brings, so the crystal may be unstable against one.", "The values with spin–orbit coupling rest on a further run, with no atom moved. All the others leave it out.", "The hull is built from a list of measured and predicted phases of these elements, in the same method. Most of those were relaxed by a learned potential and then loosely by DFT, which in a few left the potential's cell as it was.", "In our tests the cohesive energies of 22 transition metals missed by 0.4 eV per atom on average, and a compound carries its elements' errors in proportion.", "The states at the Fermi level are averaged over about 0.1 eV.", "A label such as Hf1 counts that element's sites, in the structure's order.", "The formation energy is relative to hcp Sc (ferromagnetic in r²SCAN, unlike the real metal; the moments lower that metal by about 40 meV per Sc atom) and hcp Hf."], "structure": {"origin_choice": 2, "cell": {"a": 5.044, "b": 6.436, "c": 5.58}, "sites": [["Sc", "2a", 0.25, 0.25, 0.1633], ["Hf", "2b", 0.25, 0.75, 0.1702], ["Hf", "4e", 0.25, 0.0014, 0.6663]], "relaxed_in": "r²SCAN", "before_relaxation": {"source": "a calculated one from the Open Quantum Materials Database", "space_group": "Pmmn", "origin_choice": 2, "cell": {"a": 5.028, "b": 6.409, "c": 5.557}, "sites": [["Sc", "2a", 0.25, 0.25, 0.1634], ["Hf", "2b", 0.25, 0.75, 0.1703], ["Hf", "4e", 0.25, 0.0011, 0.6661]]}}, "values": {"formation_energy_eV_per_atom": 0.005, "energy_above_hull_meV_per_atom": 10, "cohesive_energy_eV_per_atom": 5.77, "band_gap_eV": 0.0, "states_at_fermi_level_per_eV_per_atom": 0.68, "unenhanced_sommerfeld_coefficient_mJ_per_K2_per_mol_of_atoms": 1.6, "density_g_per_cm3": 10.64, "volume_Å3_per_atom": 22.64, "magnetic_order": "none", "formation_energy_with_spin_orbit_eV_per_atom": 0.003, "band_gap_with_spin_orbit_eV": 0.0, "states_at_fermi_level_with_spin_orbit_per_eV_per_atom": 0.68, "dimensions_of_bonding": 3, "is_polar": false, "nearest_neighbours_Å": {"Hf–Hf": 3.12, "Sc–Hf": 3.13}, "neighbours": {"Sc": "12 Hf at 3.13 to 3.23 Å [anticuboctahedron]", "Hf1": "8 Hf (4 at 3.12, 2 at 3.21 and 2 at 3.24 Å) and 4 Sc (2 at 3.13 and 2 at 3.22 Å) [anticuboctahedron]", "Hf2": "8 Hf at 3.12 to 3.24 Å and 4 Sc (2 at 3.14, 1 at 3.20 and 1 at 3.23 Å) [anticuboctahedron]"}, "lowest_mixture_of_other_formulas": [{"formula": "ScHf5", "space_group": "P-62m", "share_of_atoms": 0.9, "formation_energy_eV_per_atom": -0.006, "structure_is_from": "the Materials Project"}, {"formula": "Sc", "share_of_atoms": 0.1}], "energy_above_that_mixture_meV_per_atom": 10}, "notes_on_the_results": {"notes": ["Another structure of this formula, one from the Materials Project in space group P6_3/mmc, lies 1 meV per atom above the crystal, which counts as a tie, and has nearly the same volume.", "No lower state came from starting with parallel spins."]}, "run_times": {"relaxation_and_ground_state": ["The learned potential PET-MAD, first guess at the structure, which DFT may not use (8 atoms): 13 s on 4 vCPUs (AMD EPYC).", "r²SCAN single point, 5 runs (8 atoms): from 24 s (48 k-points, spin-polarised) to 52 s (504 k-points) on 4 vCPUs (Intel Xeon), summing to 3.0 min.", "r²SCAN relaxation (8 atoms, 200 k-points, 5 steps): 14 s on 16 vCPUs (Intel Xeon).", "r²SCAN single point with band energies (8 atoms, 252 k-points, bands at 228 k-points): 38 s on 16 vCPUs (Intel Xeon).", "r²SCAN single point with density of states (8 atoms, 108 k-points, 864-point k-mesh for the density of states): 25 s on 4 vCPUs (Intel Xeon).", "r²SCAN+SOC single point with density of states (8 atoms, 108 k-points, 864-point k-mesh for the density of states): 49 s on 16 vCPUs (Intel Xeon).", "Together these used 41 vCPU-minutes."]}}